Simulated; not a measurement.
{"formula": "NaMgSnCl6", "space_group": "P-31c", "property": "effective masses", "method": {"name": "r²SCAN+rVV10 without spin–orbit coupling or phonons, as the bare bands' conductivity masses, averaged over each edge's carriers at 300 K", "program": "The DFT code and BoltzTraP2 26.3.1", "known_error": "We have no test on magnets or on bands as narrow as its holes', whose masses depend strongly on the functional, and whose real carriers often hop as small polarons."}, "notes": ["A carrier's mass is the harmonic mean over directions.", "The distance to the next band is the least at one k-point, among the states within 0.1 eV of the edge.", "A density-of-states mass is that of one band with both spins which would hold as many carriers.", "The moments are held in their order, which a real crystal may have lost at 300 K. Another order, even of nearly the same energy, can halve or double a heavy mass.", "Values are capped at 50 mₑ. A heavier mass is only rough, and the interpolation's noise can make it far too light.", "Coordinates of k are in the reciprocal axes of the conventional cell.", "The remaining notes are on the crystal's structure and ground state.", "r²SCAN+rVV10 can choose the wrong magnetic order, or give one to a crystal that really has none."], "caution": "Some of these results are doubtful; see the notes after them.", "values": {"electron_mass_mₑ": 1.6, "electron_masses_by_direction_mₑ": {"in the ab plane": 1.3, "along c": 2.7}, "electron_density_of_states_mass_mₑ": 0.84, "effective_density_of_conduction_states_at_300_K_per_cm3": 1.9e+19, "conduction_bottom_at": "Γ", "distance_to_the_next_conduction_band_of_its_spin_eV": 0.02, "distance_to_the_conduction_bottom_of_the_other_spin_eV": 3.53, "hole_mass_mₑ": 16, "hole_masses_by_direction_mₑ": {"in the ab plane": 11, "along c": "over 50"}, "hole_density_of_states_mass_mₑ": 17, "effective_density_of_valence_states_at_300_K_per_cm3": 1.7e+21, "valence_top_at": "near k = (0.36, 0, 0)", "distance_to_the_next_valence_band_of_its_spin_eV": 0.0, "distance_to_the_valence_top_of_the_other_spin_eV": 2.21}, "structure": {"cell": {"a": 6.53, "c": 12.08}, "sites": [["Na", "2b", 0, 0, 0], ["Mg", "2c", "1/3", "2/3", 0.25], ["Sn", "2d", "2/3", "1/3", 0.25], ["Cl", "12i", 0.0138, 0.3612, 0.1303]], "relaxed_in": "r²SCAN+rVV10", "starting_structure": "a calculated one from the Alexandria database"}, "ground_state": {"method": "r²SCAN+rVV10", "program": "dft", "energy_above_hull_meV_per_atom": 76, "magnetic_order": "ferromagnetic", "kind_of_order_is_decided_in_this_method": false}, "notes_on_the_results": {"notes": ["Holes, whose edge lies at a point near k = (0.36, 0, 0): 11.1 mₑ in the ab plane and 110 along c, with a harmonic mean of 15.9. Their density-of-states mass, that of one band with both spins which would hold as many carriers as all their valleys do, is 16.9 mₑ. At the edge's own wavevector, the next band of its spin lies 0.01 eV lower. Among the states within 0.1 eV of the edge, that vertical distance falls to zero. The other spin's edge lies about 2.21 eV lower.", "The gap of these bands, 0.31 eV, is well under HSE06's, 0.83, so their edges may be other states than the real ones, or have other shapes.", "The remaining notes are on the crystal's structure and ground state.", "The magnetic order is undecided, since the lowest states are too close to rank with confidence.", "The gap depends on the order: in r²SCAN+rVV10 and on the same k-points, another state, with opposed spins and no net moment, has a gap that is 0.09 eV wider.", "In r²SCAN+rVV10, a gap as narrow as this crystal's is often half the real one, or less.", "By the formula's charges, its Sn has a partly filled s shell, so in the real crystal those ions may split into two valences, and have no moments. In our tests the lowest forms of BaBiO₃, SrBiO₃ and BiO₂ had two Bi sites and no moments."]}, "run_times": {"this_property": ["r²SCAN+rVV10 single point with band energies, 6 runs (18 atoms, 108 k-points, spin-polarised): from 6 s (bands at 1 k-point) to 68 s (bands at 320 k-points) on 16 vCPUs, summing to 2.4 min.", "BoltzTraP2, band interpolation and Boltzmann transport (18 atoms, 4 bands, 106 irreducible k-points): 3 s on 4 vCPUs (Intel Xeon).", "Together these used 39 vCPU-minutes."]}}